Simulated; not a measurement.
{"formula": "VO2F", "space_group": "Pnma", "property": "Seebeck coefficient against doping and temperature", "of": {"carriers": "electrons"}, "method": {"name": "Boltzmann equation at a constant relaxation time, on HSE06's bands with spin–orbit coupling, as our own script fitted them to its levels and r²SCAN's", "program": "The DFT code and BoltzTraP2 26.3.1", "known_error": "In our only tests with gaps over 1 eV in r²SCAN, on three oxides and TiCoSb, whose gaps reach 2.2 eV, it fell short of all 14 measured coefficients, typically by a third. Our checks add no k-points between the lines that a note describes, so a value can occasionally be off by several times what they show, above all where many bands cross near an edge, as in a supercell."}, "notes": ["Each mass is that of one parabolic band with as many electrons and the same conductivity or Seebeck coefficient.", "The values without an axis are for grains of all orientations side by side.", "While one sign of carrier conducts, the coefficient depends on how the relaxation time changes with energy, and not on its length. The second set of values has scattering in proportion to the density of states, which in doped crystals missed measurements by more, nearly always falling short, and sometimes had the wrong sign.", "Doping only moves the Fermi level in the static crystal's bands, which is crude at 10²¹ per cm³. Phonon drag and polarons are left out, and whether the crystal can be so doped or so heated isn't calculated.", "The remaining notes are on the crystal's structure and ground state.", "In our tests on thirteen oxides of pentavalent V, the gap in r²SCAN was from 13% narrower than the measured one to 30% wider, and more often wider."], "caution": "Some of these results are doubtful; see the notes after them.", "structure": {"cell": {"a": 12.562, "b": 3.554, "c": 4.208}, "sites": [["V", "4c", 0.0924, 0.25, 0.1109], ["O", "4c", 0.0927, 0.25, 0.484], ["O", "4c", 0.4373, 0.25, 0.5027], ["F", "4c", 0.2253, 0.25, 0.0048]], "relaxed_in": "r²SCAN+rVV10", "starting_structure": "a calculated one from the Materials Project"}, "values": {"net_doping_per_cm3": [1e+18, 1e+19, 1e+20, 1e+21], "seebeck_coefficient_microvolt_per_K": {"300 K": [-694, -496, -300, -130], "600 K": [-799, -601, -403, -214], "900 K": [-848, -649, -451, -255]}, "seebeck_coefficient_with_scattering_by_density_of_states_microvolt_per_K": {"300 K": [-639, -441, -246, -66], "600 K": [-728, -529, -331, -138], "900 K": [-784, -585, -387, -190]}, "seebeck_coefficient_by_axis_microvolt_per_K": {"a": {"300 K": [null, null, null, null], "600 K": [null, null, null, null], "900 K": [null, null, null, null]}, "b": {"300 K": [-697, -499, -304, -134], "600 K": [-805, -606, -409, -220], "900 K": [-854, -655, -457, -261]}, "c": {"300 K": [-688, -490, -294, -119], "600 K": [-782, -583, -386, -195], "900 K": [-829, -630, -432, -236]}}, "conductivity_over_relaxation_time_1e18_per_ohm_m_s": {"300 K": [0.0072, 0.072, 0.72, 6.6], "600 K": [0.0047, 0.047, 0.46, 4.2], "900 K": [0.0029, 0.029, 0.29, 2.7]}, "conductivity_over_relaxation_time_by_axis_1e18_per_ohm_m_s": {"a": {"300 K": [null, null, null, null], "600 K": [null, null, null, null], "900 K": [null, null, null, null]}, "b": {"300 K": [0.014, 0.14, 1.4, 13], "600 K": [0.0096, 0.096, 0.95, 8.7], "900 K": [0.0062, 0.062, 0.61, 5.8]}, "c": {"300 K": [0.0047, 0.047, 0.47, 4.1], "600 K": [0.0028, 0.028, 0.27, 2.4], "900 K": [0.0016, 0.016, 0.16, 1.4]}}, "fermi_level_above_the_conduction_band_bottom_eV": {"300 K": [-0.14, -0.08, -0.02, 0.06], "600 K": [-0.36, -0.24, -0.12, 0.01], "900 K": [-0.61, -0.43, -0.25, -0.07]}, "conductivity_mass_in_electron_masses": {"300 K": [3.9, 3.9, 3.9, 4.3], "600 K": [6.0, 6.0, 6.1, 6.8], "900 K": [9.6, 9.6, 9.7, 10]}, "seebeck_mass_in_electron_masses": {"300 K": [4.7, 4.7, 4.7, 5.0], "600 K": [5.3, 5.3, 5.3, 5.4], "900 K": [5.2, 5.2, 5.2, 5.1]}, "highest_power_factor_over_relaxation_time_1e10_W_per_m_K2_s": {"300 K": 11, "600 K": 19, "900 K": 18}, "doping_at_that_power_factor_per_cm3": {"300 K": 9e+20, "600 K": 1e+21, "900 K": 1e+21}, "seebeck_coefficient_at_that_power_factor_microvolt_per_K": {"300 K": -134, "600 K": -214, "900 K": -255}, "gap_of_these_bands_eV": 4.09}, "ground_state": {"method": "r²SCAN+rVV10", "program": "dft", "energy_above_hull_meV_per_atom": 8, "magnetic_order": "none"}, "notes_on_the_results": {"notes": ["The bands are r²SCAN's, corrected by a fit to HSE06's own levels at 38 k-points. Near the edges the fit misses a point that is left out of it by about 2 meV, on average.", "The bands have a gap of 4.09 eV, against a gap of 2.75 eV in r²SCAN with spin–orbit coupling.", "The sums count the calculated bands' states within 1.2 eV of the band edges, with BoltzTraP2's limit on the Fermi function's argument (fd._FD_XMAX) set to 60. For the second set, our script finds the mean squared velocity at each energy in bins of 0.005 meV, on up to eight randomly shifted k-meshes.", "BoltzTraP2 interpolated the bands from 567 k-points that symmetry leaves distinct, and misses further points near the edges by about 1 meV. The crystal's lattice planes lie up to 12.6 Å apart, so each k-point near a band edge was put on a line of 16 across the zone, at right angles to those planes. As a check, the sums were repeated with lines of half as many, and with a Fourier series that is smoother from one line to the next, each time with other random shifts. That changes the given tables of Seebeck coefficients and conductivities by 1% or less, with a coefficient's size taken as at least 86 μV/K and at most 500. Any that it changes by over 5%, or doesn't give, is null, as is an axis's coefficient wherever its conductivity is. So is any mass or power factor that rests on one, or itself changes by over 10%, or whose best doping isn't settled.", "The highest power factor is sought among the dopings of 10¹⁷ to 10²¹ per cm³ that give the coefficient the carriers' own sign, and leave the Fermi level within 0.5 eV of the gap. At 600 and 900 K it is still rising at one of those limits.", "The remaining notes are on the crystal's structure and ground state.", "Another structure of this formula, one from the Materials Project in space group Cc, lies 8 meV per atom below the crystal."]}, "run_times": {"this_property": ["r²SCAN single point, 2 runs (16 atoms): 8 s (48 k-points) and 17 s (224 k-points) on 4 vCPUs (AMD EPYC).", "r²SCAN single point with band energies (16 atoms, 48 k-points, bands at 97 k-points): 8 s on 16 vCPUs (AMD EPYC).", "r²SCAN single point with band energies, 2 runs (16 atoms, 48 k-points): 9 s (bands at 13 k-points) and 13 s (bands at 29 k-points) on 4 vCPUs (AMD EPYC).", "r²SCAN+SOC single point with band energies, 4 runs (16 atoms, 48 k-points): from 15 s (bands at 8 k-points) to 48 s (bands at 93 k-points) on 16 vCPUs (Intel Xeon), summing to 1.9 min.", "Gaussian-process model of a hybrid's correction to the bands, 3 runs: 1 to 2 s each on 4 vCPUs (Intel Xeon), summing to 4 s.", "HSE06+SOC single point with band energies, 2 runs (16 atoms, 18 k-points, light settings): 2.1 min (bands at 12 k-points) and 2.4 min (bands at 18 k-points) on 16 vCPUs (Intel Xeon).", "r²SCAN+SOC single point with band energies, 5 runs (16 atoms, 48 k-points, bands at 89 k-points): 19 to 21 s each on 16 vCPUs (Intel Xeon), summing to 99 s.", "BoltzTraP2, band interpolation and Boltzmann transport, 3 runs (16 atoms, 16 bands): from 45 s (315 irreducible k-points) to 62 s (567 irreducible k-points) on 4 vCPUs (AMD EPYC), summing to 2.6 min.", "Together these used 2.4 vCPU-hours."]}}